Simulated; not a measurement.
{"formula": "La2Hf2O7", "space_group": "Fd-3m", "property": "relaxed structure and ground state", "method": {"name": "r²SCAN+D3", "program": "dft", "in_general": "The crystal is relaxed with density functional theory in a plane-wave PAW code, using r²SCAN+D3, with spin. That is r²SCAN, a meta-GGA functional, with the D3(BJ) correction for dispersion forces. DFT starts from a learned potential's guess (PET-MAD or PET-OMat) where that lies near the starting structure, and from the starting structure too where the guess goes far. A few collinear magnetic orders are tried wherever a moment survives, and the relaxation keeps the starting symmetry unless such an order lowers it. All this is at 0 K, for perfectly ordered crystals, without zero-point energy, spin–orbit coupling or a Hubbard U. D3 adds an attraction between pairs of atoms, whose strength goes by their elements and their numbers of neighbours. It is used with Becke–Johnson damping and without its three-body term. D4 has one, but its pair terms differ too, since they depend on charges and have other fitted numbers. In the binding between layers, chains or molecules, that difference outweighed the triples in about half of 38 crystals that we compared. For some elements the pairs' strength can change abruptly with the number of neighbours, which put steps of up to 75 meV per atom in the energies of their measured crystals as we scaled the cells. Such steps turned up with Cr, Mn, Fe, Co, Ni, Ge, Mo, Tc, Ru, Pd, In, Sn, W, Re, Tl and Pb, though seldom with some of them."}, "values": {"volume_Å3_per_atom": 14.11, "density_g_per_cm3": 7.99, "formation_energy_eV_per_atom": -3.883, "band_gap_eV": 4.78, "least_direct_gap_eV": 4.86, "magnetic_order": "none"}, "structure": {"origin_choice": 2, "cell": {"a": 10.748}, "sites": [["La", "16c", 0, 0, 0], ["Hf", "16d", 0.5, 0.5, 0.5], ["O", "8a", 0.125, 0.125, 0.125], ["O", "48f", 0.4198, 0.125, 0.125]], "relaxed_in": "r²SCAN+D3", "starting_structure": "a calculated one from the Materials Project", "before_relaxation": {"space_group": "Fd-3m", "origin_choice": 2, "cell": {"a": 10.739}, "sites": [["La", "16c", 0, 0, 0], ["Hf", "16d", 0.5, 0.5, 0.5], ["O", "8a", 0.125, 0.125, 0.125], ["O", "48f", 0.4205, 0.125, 0.125]]}}, "notes_on_the_results": {"notes": ["Relaxed La₂Hf₂O₇: space group Fd-3m, 22 atoms in the primitive cell, 14.11 Å³ per atom, 7.99 g/cm³", "Neighbours: La has 8 O (2 at 2.33 and 6 at 2.63 Å, the nearest two 180° apart). Hf has 6 O at 2.09 Å [HfO₆ octahedron, angles 83 to 97°]. O1 has 4 La at 2.33 Å. O2 has 2 Hf at 2.09 Å (131° apart) and 2 La at 2.63 Å. The shortest La–La distance is 3.80 Å, La–Hf 3.80 Å and Hf–Hf 3.80 Å.", "Formation energy: −3.883 eV per atom, from double hcp La (space group P6_3/mmc), hcp Hf (space group P6_3/mmc) and O₂ molecules.", "Magnetism: no moments survive from a start with parallel spins.", "Band gap (r²SCAN+D3): 4.78 eV, indirect, from Γ to a point near k = (0.89, 0, 0). The least direct gap is 4.86 eV, at a point near k = (0.89, 0, 0). Here k is in the reciprocal axes of the conventional cell."]}, "run_times": {"this_calculation": ["The learned potential PET-MAD, first guess at the structure, which DFT may not use (22 atoms): 8 s on 4 vCPUs (AMD EPYC).", "r²SCAN+D3 single point, 2 runs (22 atoms): 17 s (5×5×5 k-mesh) and 20 s (3×3×3 k-mesh, spin-polarised) on 4 vCPUs (Intel Xeon).", "r²SCAN+D3 relaxation (22 atoms, 3×3×3 k-mesh, 5 steps): 17 s on 4 vCPUs (Intel Xeon).", "r²SCAN+D3 single point with band energies, 3 runs (22 atoms, 3×3×3 k-mesh): from 11 s (bands at 6 k-points) to 21 s (bands at 21 k-points) on 4 vCPUs (Intel Xeon), summing to 44 s.", "s-dftd3, D3 dispersion energies at several volumes (22 atoms): 1 s on 4 vCPUs (AMD EPYC).", "Together these used 7.1 vCPU-minutes."]}}